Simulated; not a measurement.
{"title": "Diffusion of Ir through NiSi, by Ni vacancies", "series": ["Guests in NiSi, on the Ni site", "Ir in silicides, on a metal's site"], "method": "Plane-wave PAW DFT in our DFT code, in a neutral periodic cell of the ideal crystal, of fixed size, at 0 K, with no zero-point energy or spin–orbit coupling. The learned potential PET-MAD-S 1.6 proposed starting structures, and gives none of the values. r²SCAN relaxed them with quicker settings: a 2×2×2 k-mesh, a smearing of 0.2 eV, coarser grids, larger cores for a host's late metals, and plane waves that fade out around 390 eV. r²SCAN's energies are single points at those structures, on a 6×6×6 mesh (interpolated from a coarser one) with that cutoff at 570 eV and a search for lower electronic and magnetic states, and are extrapolated from a smearing of 0.1 eV to none. PBEsol, RPBE and optB86b-vdW gave single points on the coarse mesh, with spin only where r²SCAN has moments and with those structures stretched to each one's own lattice, and take r²SCAN's correction for the mesh.", "search": "The potential found 17 forms and tried 66 paths between them. r²SCAN then made 15 relaxations, screened the saddles that could matter by single points, and made 9 climbing-image elastic bands, from bent starts. No saddle's vibrations were calculated. The search allows one vacancy, within 4.8 Å of the guest, and at most one host atom on a wrong site, so it leaves out clusters of vacancies. This is diffusion through the perfect lattice, while in a real film grain boundaries are often much faster.", "definitions": "The migration barrier is the highest saddle of the lowest path found on which the guest can travel without end, over the defect's lowest form. The pair has to travel as a whole, so the vacancy must also get round the guest, or leave it and come back. A binding energy is positive where the two attract. The activation energies are the highest saddle over the lone guest on its site, with and without the cost of making the vacancy, and hold at low temperature while few guests are paired. But where a vacancy costs less than the binding energy, most guests on these sites are paired in equilibrium, so the one with equilibrium vacancies counts from the pair, and equals the migration barrier. Clusters aren't allowed for. A guest that prefers another sort of site has to pay that difference too. A removed host atom goes to a reservoir at either of two limits. Each is where the host meets that pure element (face-centred cubic Ni; diamond-cubic Si) or, if that comes first, where the other element's vacancies cost nothing. Each method has its own limits, which are named as in r²SCAN. These are outer bounds, which ignore antisites, the host's other compounds and any that the guest would form. A relaxation volume is by how much the defect would swell the crystal at a fixed shape (which the bulk modulus also assumes), and directions are on the conventional cell's three axes.", "known_errors": "Against measurements, the main method's activation energies with equilibrium vacancies, taken at a pure element's chemical potential or midway between the two and not at these records' narrower limits, were 51% off on average (2.25 eV, and at worst 101% too high, for Mo in MoSi₂) for 10 cases in TiC, ZrC, NbC, NiAl, MoSi₂, TiSi₂, CoSi₂ and TiN, and 9 were too high. That misses our mark for the values. The other functionals erred alike. The cell's size and the search's limits explain a part. The rest, which wasn't tested, is probably that real samples are off stoichiometry, and diffuse by clusters of defects or along boundaries. So diffusion in a real film may be many decades faster. The barrier wasn't checked apart from the other terms. In tests, a final mesh 1.6 times as dense moved 9 barriers by 0.01 eV on average (0.4% of their size, and 0.03 eV at most), and 21 vacancies' formation energies by 0.03 eV on average (1.4% of their size, and 0.13 eV at most). Cells of twice the size moved 14 barriers by 0.09 eV on average (3.0% of their size, and 0.39 eV at most), and 12 vacancies' formation energies by 0.07 eV on average (2.3% of their size, and 0.29 eV at most). VASP in our DFT code's place moved 7 barriers by 0.01 eV on average (0.3% of their size, and 0.02 eV at most), and 4 vacancies' formation energies by 0.01 eV on average (0.3% of their size, and 0.02 eV at most). The search can miss a lower path or form. Of 53 routes that a test searched again, twice as hard and with other potentials, 4 ended with a saddle or a resting form over 0.1 eV lower, and 2 with one that much higher, by up to 23% of the barrier. Binding energies are less sure in proportion. The denser mesh moved 7 of them by 0.03 eV on average (9% of their size, and 0.06 eV at most), and the larger cells moved 10 by 0.04 eV (10%, and 0.14 eV at most).", "host": {"name": "NiSi", "structure": "MnP type", "space_group": "Pnma (62)", "r²SCAN lattice constants, Å": [5.113, 3.343, 5.57], "r²SCAN bulk modulus, GPa": 182, "supercell": "96 sites, at least 11.14 Å from their images", "formation energy, eV per atom": {"r²SCAN": -0.47, "PBEsol": -0.59, "RPBE": -0.46, "optB86b-vdW": -0.49}, "r²SCAN mean Bader charges, e": {"Ni": -0.52, "Si": 0.52}, "r²SCAN chemical potentials, in eV from the pure elements'": {"Ni-rich": {"Ni": 0.0, "Si": -0.95}, "Si-rich": {"Ni": -0.95, "Si": 0.0}}}, "values": {"migration barrier, eV": {"r²SCAN": 3.06, "PBEsol": 2.84, "RPBE": 2.72, "optB86b-vdW": 2.79}, "vacancy's formation energy, eV": {"against pure Ni": {"r²SCAN": 2.06, "PBEsol": 2.07, "RPBE": 1.89, "optB86b-vdW": 1.93}, "Ni-rich": {"r²SCAN": 2.06, "PBEsol": 2.07, "RPBE": 1.89, "optB86b-vdW": 1.93}, "Si-rich": {"r²SCAN": 1.11, "PBEsol": 0.88, "RPBE": 0.97, "optB86b-vdW": 0.95}}, "activation energy with equilibrium vacancies, eV": {"Ni-rich": {"r²SCAN": 4.99, "PBEsol": 4.8, "RPBE": 4.51, "optB86b-vdW": 4.63}, "Si-rich": {"r²SCAN": 4.04, "PBEsol": 3.62, "RPBE": 3.59, "optB86b-vdW": 3.65}}, "binding energy of the lowest pair, eV": {"r²SCAN": 0.13, "PBEsol": 0.11, "RPBE": 0.1, "optB86b-vdW": 0.1}, "activation energy at a fixed concentration of vacancies, eV": {"r²SCAN": 2.93, "PBEsol": 2.74, "RPBE": 2.62, "optB86b-vdW": 2.69}, "r²SCAN binding energy of a pair 4.26 Å apart, partly with the quicker settings, eV": -0.01, "the path's highest hop that moves the guest": {"in which": "the guest moves 2.64 Å", "its top over the lowest pair, eV": {"r²SCAN": 3.06, "PBEsol": 2.97, "RPBE": 2.79, "optB86b-vdW": 2.92}}, "directions": "That barrier is for travel along [1 0 0] or any equivalent. A vacancy that goes further than 4.8 Å from the guest wasn't tried, and might open more directions at that barrier.", "migration barrier in all three dimensions (an upper bound), eV": {"r²SCAN": 3.13, "PBEsol": 2.97, "RPBE": 2.79, "optB86b-vdW": 2.92}, "agreement": "r²SCAN, PBEsol, RPBE and optB86b-vdW put the migration barrier from 2.72 to 3.06 eV, a spread of 11% of r²SCAN's value."}, "rates": {"about": "Each is log₁₀ of a rate in s⁻¹, as ν exp(−E/kT) with that functional's energy. ν is 3.3 THz, the frequency in a sine-shaped well of the limiting hop's r²SCAN height, length and mass. That leaves out the entropy and the number of equivalent hops, which can add two or more decades, and an error of 0.1 eV is 0.75 decades at 400 °C.", "one pair's passages over the highest saddle": {"100 °C": {"r²SCAN": -28.8, "PBEsol": -25.9, "RPBE": -24.2, "optB86b-vdW": -25.2}, "400 °C": {"r²SCAN": -10.4, "PBEsol": -8.8, "RPBE": -7.8, "optB86b-vdW": -8.4}, "800 °C": {"r²SCAN": -1.8, "PBEsol": -0.8, "RPBE": -0.2, "optB86b-vdW": -0.6}}}, "the lowest form, in r²SCAN": {"form": "The guest is on a site of Ni, 0.1 Å from its centre. Empty site: Ni (3.3 Å from the guest).", "guest's nearest atoms' distances, Å": {"Si": [2.34, 2.36, 2.38, 2.4, 2.43, 2.48], "Ni": [2.66, 2.7, 2.71, 2.8]}, "guest's Bader charge, e": -1.93, "guest's Bader volume, Å³": 20.5, "guest's moment, μB": 0.0, "relaxation volume, Å³": 1.6, "atoms around the guest (x y z from it, Å)": "Si 1.71 0.07 1.60; Si 0.93 -1.77 -1.24; Si 0.94 1.79 -1.26; Si -1.65 -1.63 0.64; Si -0.90 0.09 -2.25; Si -1.63 1.75 0.64; Ni 2.58 0.09 -0.64; Ni -2.61 0.09 -0.66; Ni 0.05 -1.59 2.20; Ni 0.06 1.77 2.16; Ni -0.02 3.45 0.05"}, "the highest saddle, in r²SCAN": {"on a hop in which": "the guest moves 2.64 Å", "guest's nearest atoms' distances, Å": {"Si": [2.27, 2.28, 2.34, 2.47, 2.51], "Ni": [2.79, 2.94]}, "guest's Bader charge, e": -1.85, "guest's Bader volume, Å³": 22.4, "guest's moment, μB": 0.0, "relaxation volume, Å³": 4.8, "atoms around the guest (x y z from it, Å)": "Si -0.32 -0.58 -2.17; Si 1.97 1.12 -0.23; Si -0.84 1.29 1.76; Si -0.58 -1.93 1.43; Si 1.59 -1.92 -0.29; Ni -1.68 1.29 -1.82; Ni 0.95 1.26 -2.48; Ni 0.86 2.77 1.00; Si -0.04 2.86 -1.19; Ni -1.75 2.80 0.32; Si 2.40 -0.55 2.43; Ni -1.69 -2.36 -1.88"}, "path": {"about": "Energies here are r²SCAN's with the quicker settings, over form A, which is the lowest with the final ones. These hops can be repeated without end, and each round advances the guest by 2.56 Å along [1 0 0] on average.", "forms": {"A": {"energy, eV": 0.0, "form": "The guest is on a site of Ni, 0.1 Å from its centre. Empty site: Ni (3.3 Å from the guest)."}, "B": {"energy, eV": 0.14, "form": "The guest is on a site of Ni, 0.03 Å from its centre. Empty site: Ni (4.3 Å from the guest)."}, "C": {"energy, eV": 0.11, "form": "The guest is on a site of Ni, 0.03 Å from its centre. Empty site: Ni (4.1 Å from the guest)."}, "D": {"energy, eV": 0.03, "form": "The guest is on a site of Ni, 0.02 Å from its centre. Empty site: Ni (2.7 Å from the guest)."}, "E": {"energy, eV": 0.09, "form": "The guest is on a site of Ni, 0.01 Å from its centre. Empty site: Ni (2.6 Å from the guest)."}, "F": {"energy, eV": 0.12, "form": "The guest is on a site of Ni, 0.07 Å from its centre. Empty site: Ni (4.1 Å from the guest)."}, "G": {"energy, eV": 0.15, "form": "The guest is on a site of Ni, 0.02 Å from its centre. Empty site: Ni (4.2 Å from the guest)."}}, "hops": [{"from": "A", "to": "B", "in which": "an atom of Ni moves 2.69 Å", "top, eV": 2.6}, {"from": "B", "to": "C", "in which": "an atom of Ni moves 2.77 Å", "top, eV": 2.21}, {"from": "C", "to": "D", "in which": "an atom of Ni moves 2.77 Å", "top, eV": 1.96}, {"from": "D", "to": "E", "in which": "the guest moves 2.64 Å", "top, eV": 2.99}, {"from": "E", "to": "F", "in which": "an atom of Ni moves 2.78 Å", "top, eV": 2.17}, {"from": "F", "to": "G", "in which": "an atom of Ni moves 2.76 Å", "top, eV": 2.26}, {"from": "G", "to": "A", "in which": "an atom of Ni moves 2.7 Å", "top, eV": 2.54}]}, "run_times": ["r²SCAN relaxation of the perfect supercell, in our DFT code (96 atoms): 26 s on 16 vCPUs (AMD EPYC).", "r²SCAN single points at the full cutoff, on the fine mesh with a search for lower electronic states, and on the coarse mesh, in our DFT code, 7 runs (95 to 96 atoms): 890 to 2,173 s each on 16 vCPUs (AMD EPYC, Intel Xeon).", "single points in PBEsol, RPBE, optB86b-vdW, in our DFT code, 4 runs (95 to 96 atoms): 132 to 2,303 s each on 8 vCPUs (AMD EPYC, Intel Xeon).", "relaxations of a reference crystal or molecule in each functional, in our DFT code, 8 runs (1 to 8 atoms): 8 to 144 s each on 8 vCPUs (AMD EPYC).", "a search for forms and paths with the learned potential PET-MAD-S 1.6, which only proposes structures (95 atoms): 720 s on 8 vCPUs (AMD EPYC).", "a stretch of the search for the lowest path, which is many r²SCAN relaxations and elastic bands, in our DFT code (95 atoms): 1,819 s on 16 vCPUs (Intel Xeon).", "a search for single sites' forms with the learned potential PET-MAD-S 1.6, which only proposes structures, 2 runs (95 to 96 atoms): 81 to 270 s each on 4 vCPUs (AMD EPYC).", "r²SCAN relaxations of one site, in our DFT code, 2 runs (95 to 96 atoms): 59 to 79 s each on 8 vCPUs (AMD EPYC)."]}